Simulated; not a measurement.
{"formula": "Li5SbO5", "space_group": "C2/m", "property": "band gap", "method": {"name": "HSE06, without phonons or spin–orbit coupling, but for the values that name the coupling", "program": "dft"}, "notes": ["The change that spin–orbit coupling makes to the gap is from HSE06 made self-consistent with it.", "Coordinates of k are in the reciprocal axes of the conventional cell."], "structure": {"cell": {"a": 9.676, "b": 4.006, "c": 5.794, "beta": 108.88}, "sites": [["Li", "2a", 0, 0, 0], ["Li", "4i", 0.2867, 0, 0.1555], ["Li", "4i", 0.3108, 0, 0.6401], ["Sb", "2c", 0, 0, 0.5], ["O", "2d", 0, 0.5, 0.5], ["O", "4i", 0.1446, 0, 0.3264], ["O", "4i", 0.1571, 0, 0.8174]], "relaxed_in": "r²SCAN", "starting_structure": "a measured one from the Crystallography Open Database"}, "values": {"band_gap_eV": 4.96, "gap_type": "indirect", "valence_top_at": "zone-boundary point k = (1, 0, 0)", "conduction_bottom_at": "Γ", "least_direct_gap_eV": 5.31, "least_direct_gap_at": "Γ", "band_gap_with_spin_orbit_eV": 4.96, "least_direct_gap_with_spin_orbit_eV": 5.32}, "ground_state": {"method": "r²SCAN", "program": "dft", "energy_above_hull_meV_per_atom": 0, "band_gap_eV": 3.91, "band_gap_with_spin_orbit_eV": 3.91, "magnetic_order": "none"}, "notes_on_the_results": {"on_the_method": {"known_error": "In our tests on crystals other than halides to which it gave 4 to 6 eV, HSE06 missed 14 measured band gaps by 0.4 eV on average, nearly always too narrow, and 28 edges of absorption by as much, either way."}}, "run_times": {"this_property": ["HSE06 single point with band energies (11 atoms, 50 k-points, bands at 6 k-points): 11 s on 16 vCPUs (AMD EPYC).", "HSE06 single point (11 atoms, 36 k-points): 8 s on 16 vCPUs (AMD EPYC).", "HSE06+SOC single point (11 atoms, 36 k-points): 13 s on 16 vCPUs (AMD EPYC).", "Together these used 8.5 vCPU-minutes."]}}